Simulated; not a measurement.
{"material": "amorphous Ti₀.₈B₀.₂O₁.₆₃N₀.₁₈ on SiGe", "family": "amorphous insulators on silicon, germanium and other cubic channels", "design": {"channel": "SiGe", "host": "Ti", "guest": "B", "share": 0.2, "nitrogen": 0.1}, "what": "one cell of amorphous Ti₀.₈B₀.₂O₁.₆₃N₀.₁₈", "formula": "Ti32B8N8O64", "method": "Quenched from the melt with the learned potential PET-MAD, which also gave the vibrations, and relaxed with its cell in r²SCAN (our DFT code). The gap with vibrations is from one snapshot, so its difference from the gap at rest is noisy. A gap is at Γ. It passes over one filled level for every 20 anions, and up to as many empty ones that are spread over fewer than ten atoms. The number of empty levels that are passed over is 0 in r²SCAN, 0 in HSE06, and in dielectric-dependent PBE0 0 at rest and 4 in the snapshot. So those four gaps may not all end on the same level. With no empty level passed over in each, and the same filled ones, the gaps would be 2.92, 3.94, 4.59 and 4.02 eV. Our DFT code is version 0.2.0, and VASP is version 6.6.1, in our patched build r10. PET-MAD gives forces in two ways, as the gradient of its energy and by a quicker direct prediction, which needn't agree with it. This cell was quenched with the gradient, and the glasses in the method's own check against measurements with the direct forces. The optical permittivity is from r²SCAN in VASP.", "check_against_measurements": {"summary": "This method failed its check, against internal photoemission from one group on 12 channels and photoemission from seven groups on silicon. Between channels, a change in the insulator's conduction edge over the channel's valence edge was 0.68 eV off (root mean square), where 0.5 was allowed and predicting no change gives 0.70. A change of insulator was 0.69 eV off for electrons, against 0.64, and 0.87 for holes, against 0.92. Without silica, both were about twice as far off as predicting no change. Against internal photoemission, the conduction edges of insulators other than silica lay 0.5 eV too low on silicon, on average, and 0.5 eV too high on germanium. Barriers for holes were 0.7 eV too high on average, and Al₂O₃'s and HfO₂'s on silicon 0.9 to 2.3 eV too high. Nine of the alloy channels weren't compared, SiGe among them. The channel's gap, which the barrier for electrons subtracts, is unchecked, as are the density, the permittivity and the bonds.", "properties": {}}, "caveats": ["By our own rule, a cell is partly crystallised if its cations' strongest Bragg peak is over half a perfect crystal's. Glassy ones have 0.15 to 0.4 of it, and some lie between.", "The hybrid's gaps of these glasses can miss those of real films by about 2 eV either way. Silica's is 9.9 eV against a measured 8.9 (Afanas'ev and Stesmans, 2000)."], "quench_ps": 14.7, "partly_crystallised": false, "density_g_cm3": 2.93, "optical_permittivity_zz": 4.215, "gap_ev": {"r2scan": 2.918, "hse06": 3.943, "dielectric_dependent_pbe0": 4.591, "dielectric_dependent_pbe0_with_vibrations": null}, "cations": {"B": {"anions_around": 3.0, "median_bond_angstrom": 1.382}, "Ti": {"anions_around": 5.156, "median_bond_angstrom": 1.908}}, "largest_force_left_ev_angstrom": 0.044, "structure_from_learned_potential": {"lattice_angstrom": [[11.578, 0.0, 0.0], [0.0, 11.578, 0.0], [0.0, 0.0, 11.578]], "sites_fractional": [["N", 0.7138, 0.1275, 0.5919], ["O", 0.717, 0.9368, 0.9024], ["O", 0.606, 0.4269, 0.9378], ["Ti", 0.7763, 0.5091, 0.6327], ["Ti", 0.427, 0.891, 0.7639], ["O", 0.5064, 0.7585, 0.7442], ["N", 0.8416, 0.5094, 0.3581], ["Ti", 0.2958, 0.8372, 0.9749], ["Ti", 0.2763, 0.5598, 0.097], ["O", 0.2394, 0.6884, 0.0105], ["B", 0.8033, 0.0467, 0.6127], ["O", 0.9267, 0.7117, 0.9656], ["O", 0.8286, 0.5237, 0.7946], ["Ti", 0.9431, 0.6343, 0.8221], ["Ti", 0.879, 0.7984, 0.6056], ["Ti", 0.2466, 0.9924, 0.5713], ["Ti", 0.3438, 0.74, 0.4479], ["O", 0.5789, 0.5528, 0.3599], ["Ti", 0.3193, 0.278, 0.4677], ["O", 0.433, 0.3581, 0.3901], ["O", 0.3652, 0.4691, 0.9934], ["O", 0.5361, 0.6669, 0.0143], ["Ti", 0.4365, 0.4783, 0.2877], ["Ti", 0.155, 0.1027, 0.0032], ["O", 0.4103, 0.5106, 0.7315], ["O", 0.883, 0.2643, 0.4397], ["O", 0.0035, 0.137, 0.0129], ["B", 0.4585, 0.2676, 0.6565], ["O", 0.2968, 0.6758, 0.6057], ["O", 0.5888, 0.9548, 0.4841], ["O", 0.2282, 0.4249, 0.767], ["O", 0.219, 0.844, 0.4984], ["O", 0.7929, 0.9761, 0.3166], ["O", 0.8461, 0.3195, 0.9717], ["O", 0.9628, 0.9497, 0.8624], ["Ti", 0.8009, 0.273, 0.5769], ["Ti", 0.0191, 0.9882, 0.7163], ["O", 0.4021, 0.8356, 0.3461], ["O", 0.2894, 0.8305, 0.8143], ["O", 0.3683, 0.0558, 0.2369], ["O", 0.1332, 0.4097, 0.046], ["Ti", 0.7036, 0.8814, 0.4072], ["O", 0.9112, 0.0863, 0.6461], ["O", 0.8612, 0.6293, 0.5755], ["N", 0.4117, 0.8195, 0.1062], ["O", 0.2205, 0.2118, 0.9024], ["Ti", 0.1506, 0.3447, 0.8748], ["Ti", 0.461, 0.9209, 0.2154], ["O", 0.0138, 0.4894, 0.907], ["O", 0.073, 0.413, 0.318], ["Ti", 0.8493, 0.8586, 0.9105], ["O", 0.4363, 0.9423, 0.9196], ["O", 0.2845, 0.4271, 0.2217], ["O", 0.0243, 0.2855, 0.8087], ["O", 0.5994, 0.1673, 0.945], ["B", 0.0427, 0.4835, 0.0204], ["Ti", 0.9125, 0.359, 0.3222], ["N", 0.412, 0.6084, 0.1643], ["B", 0.4589, 0.7044, 0.0966], ["O", 0.3598, 0.3339, 0.64], ["N", 0.026, 0.8522, 0.631], ["Ti", 0.5662, 0.0575, 0.6015], ["O", 0.165, 0.0351, 0.7016], ["O", 0.7848, 0.9284, 0.5985], ["O", 0.8744, 0.7975, 0.4427], ["O", 0.5809, 0.9921, 0.0971], ["O", 0.8113, 0.8471, 0.0898], ["O", 0.6154, 0.8775, 0.2676], ["O", 0.2617, 0.2243, 0.3155], ["O", 0.1543, 0.6042, 0.2211], ["Ti", 0.1438, 0.7149, 0.5998], ["Ti", 0.8879, 0.2172, 0.0853], ["Ti", 0.8624, 0.694, 0.1174], ["Ti", 0.5816, 0.013, 0.9357], ["O", 0.2216, 0.3961, 0.4771], ["O", 0.7844, 0.3489, 0.2181], ["B", 0.288, 0.1398, 0.2304], ["Ti", 0.488, 0.6293, 0.6625], ["O", 0.8962, 0.3876, 0.6483], ["B", 0.0424, 0.6169, 0.1955], ["O", 0.5572, 0.0086, 0.7537], ["Ti", 0.177, 0.522, 0.3854], ["O", 0.7594, 0.2829, 0.7694], ["O", 0.064, 0.6493, 0.7301], ["O", 0.7883, 0.1032, 0.1188], ["B", 0.5862, 0.6511, 0.4262], ["Ti", 0.7304, 0.966, 0.1723], ["O", 0.3916, 0.9611, 0.6201], ["Ti", 0.7134, 0.4858, 0.2573], ["O", 0.5525, 0.4331, 0.1816], ["N", 0.0837, 0.6272, 0.4697], ["O", 0.2594, 0.1266, 0.5038], ["O", 0.9945, 0.2695, 0.1969], ["O", 0.9913, 0.5508, 0.1035], ["O", 0.3246, 0.5948, 0.3785], ["O", 0.6779, 0.7197, 0.4214], ["Ti", 0.5103, 0.5064, 0.0357], ["O", 0.5212, 0.2804, 0.7515], ["O", 0.6323, 0.5738, 0.6618], ["O", 0.195, 0.9495, 0.0096], ["Ti", 0.924, 0.6477, 0.4081], ["Ti", 0.1618, 0.3148, 0.2069], ["B", 0.332, 0.4281, 0.7149], ["O", 0.7049, 0.3885, 0.5481], ["O", 0.4948, 0.6789, 0.5021], ["O", 0.8472, 0.7623, 0.7742], ["Ti", 0.8891, 0.3648, 0.8215], ["O", 0.4741, 0.1911, 0.5687], ["N", 0.2122, 0.1694, 0.1356], ["N", 0.9602, 0.6937, 0.2452], ["O", 0.745, 0.5966, 0.1486], ["Ti", 0.6307, 0.2934, 0.8627]]}, "structure_after_r2scan": {"lattice_angstrom": [[11.547, 0.136, 0.426], [0.136, 11.337, -0.069], [0.426, -0.069, 11.94]], "sites_fractional": [["N", 0.7192, 0.1298, 0.5958], ["O", 0.7085, 0.9384, 0.9054], ["O", 0.6165, 0.4263, 0.9245], ["Ti", 0.7854, 0.5003, 0.6419], ["Ti", 0.4238, 0.896, 0.7692], ["O", 0.5092, 0.764, 0.7355], ["N", 0.8395, 0.5128, 0.3518], ["Ti", 0.2961, 0.8334, 0.9822], ["Ti", 0.2854, 0.5545, 0.0968], ["O", 0.2441, 0.6824, 0.0145], ["B", 0.8083, 0.0581, 0.6344], ["O", 0.928, 0.7145, 0.9627], ["O", 0.8374, 0.5127, 0.8008], ["Ti", 0.9481, 0.6244, 0.8268], ["Ti", 0.8642, 0.799, 0.62], ["Ti", 0.2547, 0.9926, 0.5717], ["Ti", 0.3493, 0.7337, 0.4503], ["O", 0.5764, 0.5393, 0.3543], ["Ti", 0.3081, 0.284, 0.4584], ["O", 0.4274, 0.3482, 0.3737], ["O", 0.3835, 0.4658, 0.9937], ["O", 0.5446, 0.67, 0.0148], ["Ti", 0.4376, 0.4732, 0.2772], ["Ti", 0.1527, 0.0989, 0.0138], ["O", 0.4009, 0.5217, 0.7214], ["O", 0.8942, 0.2586, 0.4288], ["O", 0.0013, 0.1357, 0.0251], ["B", 0.4634, 0.2722, 0.6395], ["O", 0.2769, 0.668, 0.5921], ["O", 0.613, 0.9365, 0.5047], ["O", 0.2356, 0.4089, 0.7669], ["O", 0.2239, 0.8491, 0.4991], ["O", 0.7947, 0.9729, 0.3003], ["O", 0.859, 0.33, 0.9826], ["O", 0.9549, 0.9533, 0.8565], ["Ti", 0.8203, 0.2649, 0.5681], ["Ti", 0.0054, 0.989, 0.7102], ["O", 0.4091, 0.827, 0.3467], ["O", 0.291, 0.8298, 0.826], ["O", 0.3577, 0.0528, 0.247], ["O", 0.1437, 0.413, 0.0446], ["Ti", 0.7046, 0.8761, 0.392], ["O", 0.9165, 0.1086, 0.642], ["O", 0.851, 0.6268, 0.5725], ["N", 0.4068, 0.8209, 0.1101], ["O", 0.2176, 0.2008, 0.9068], ["Ti", 0.1488, 0.3369, 0.8746], ["Ti", 0.4549, 0.9208, 0.2168], ["O", 0.0299, 0.4949, 0.9127], ["O", 0.0746, 0.4146, 0.3188], ["Ti", 0.843, 0.8579, 0.9079], ["O", 0.431, 0.9407, 0.9253], ["O", 0.2907, 0.4238, 0.215], ["O", 0.026, 0.2795, 0.8121], ["O", 0.5672, 0.1749, 0.945], ["B", 0.0572, 0.4935, 0.0209], ["Ti", 0.9182, 0.362, 0.3182], ["N", 0.4137, 0.6077, 0.1635], ["B", 0.4609, 0.7059, 0.0967], ["O", 0.3691, 0.3457, 0.617], ["N", 0.0132, 0.8479, 0.6251], ["Ti", 0.5746, 0.055, 0.6102], ["O", 0.1547, 0.0247, 0.6953], ["O", 0.7981, 0.9421, 0.6654], ["O", 0.8488, 0.811, 0.4601], ["O", 0.5718, 0.9961, 0.0986], ["O", 0.807, 0.8538, 0.0842], ["O", 0.6091, 0.891, 0.2679], ["O", 0.242, 0.2258, 0.3174], ["O", 0.1552, 0.6081, 0.2252], ["Ti", 0.1282, 0.7129, 0.588], ["Ti", 0.882, 0.2292, 0.0945], ["Ti", 0.8685, 0.7024, 0.1164], ["Ti", 0.5696, 0.0149, 0.9444], ["O", 0.2097, 0.4054, 0.4771], ["O", 0.7914, 0.3461, 0.2186], ["B", 0.2771, 0.1385, 0.2359], ["Ti", 0.5017, 0.6278, 0.6612], ["O", 0.8995, 0.3716, 0.6533], ["B", 0.0463, 0.6291, 0.1982], ["O", 0.5512, 0.0158, 0.7578], ["Ti", 0.1716, 0.5288, 0.3809], ["O", 0.7591, 0.2629, 0.7926], ["O", 0.0574, 0.6386, 0.7173], ["O", 0.7741, 0.1173, 0.1165], ["B", 0.5884, 0.6412, 0.4152], ["Ti", 0.7236, 0.9754, 0.1684], ["O", 0.393, 0.9592, 0.6275], ["Ti", 0.7189, 0.489, 0.253], ["O", 0.5628, 0.4321, 0.1721], ["N", 0.0664, 0.6353, 0.4575], ["O", 0.2676, 0.1307, 0.5063], ["O", 0.9991, 0.279, 0.1911], ["O", 0.0049, 0.5676, 0.1028], ["O", 0.3255, 0.5917, 0.3756], ["O", 0.6798, 0.7081, 0.3897], ["Ti", 0.5245, 0.506, 0.0341], ["O", 0.5156, 0.2903, 0.7348], ["O", 0.638, 0.5659, 0.6819], ["O", 0.185, 0.9411, 0.0215], ["Ti", 0.9081, 0.6577, 0.4052], ["Ti", 0.163, 0.3176, 0.2016], ["B", 0.3336, 0.4302, 0.7035], ["O", 0.7206, 0.3884, 0.5539], ["O", 0.5031, 0.6699, 0.5026], ["O", 0.8446, 0.7502, 0.782], ["Ti", 0.8822, 0.3502, 0.8289], ["O", 0.4875, 0.1844, 0.5637], ["N", 0.2141, 0.1663, 0.1392], ["N", 0.9551, 0.7049, 0.2467], ["O", 0.7543, 0.5998, 0.1454], ["Ti", 0.6103, 0.289, 0.851]]}, "notes_on_the_results": {"why_null": "Values of dielectric_dependent_pbe0_with_vibrations that aren't known to be sound are left out."}, "run_times": ["r²SCAN and HSE06 on the channel's crystal in our DFT code (8 atoms): 40 s on 16 vCPUs (AMD EPYC).", "melt and quench of the insulator on the channel with PET-MAD, 10 runs (230 atoms): 564 to 1,484 s each on 16 vCPUs (AMD EPYC, Intel Xeon).", "r²SCAN relaxation of the stack in our DFT code, 10 runs (230 atoms): 189 to 808 s each on 16 vCPUs (AMD EPYC, Intel Xeon).", "melt, quench and vibrations of the glass with PET-MAD, on its energy's gradient, 6 runs (112 atoms): 3,371 to 3,524 s each on 4 vCPUs (AMD EPYC).", "r²SCAN relaxation of the glass in our DFT code, 6 runs (112 atoms): 253 to 934 s each on 16 vCPUs (AMD EPYC, Intel Xeon).", "levels of the glass in our DFT code, once with HSE06 and twice with dielectric-dependent PBE0, 6 runs (112 atoms): 354 to 699 s each on 16 vCPUs (AMD EPYC, Intel Xeon)."]}